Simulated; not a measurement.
{"material": "amorphous SiO₂/largely crystalline HfO₂ with an oxide layer of 75% Pr and 25% P", "family": "dipole layers between amorphous silica and largely crystalline hafnia", "design": {"dopant": "Pr", "codopant": "P", "share": 25}, "added_cations_1e14_per_cm2": {"P": 1.81, "Pr": 5.44}, "method": "Learned potentials made this structure. NEP89 quenched the two films, and PET-MAD relaxed them, and then, with every mass set to 25 u, melted the middle of the stack at 5000 K, held it at 3200 K for 4.5 ps, cooled it to 1400 K in 9 ps and then to 100 K, and relaxed it. r²SCAN in our DFT code at 500 eV (PAW, Γ point, dipole correction) then relaxed it for up to 12 steps, towards 0.12 eV/Å. Atoms tagged 0 stayed where the potentials put them, and those tagged 2 moved as one body. The undoped stacks' and crystalline oxides' values were calculated beforehand in our DFT code, with the same PAW files. A threshold shift is the vacuum step of a blank, which is the same stack with a layer of HfO₂, less this stack's. The learned potential is poor for open 4f shells, so it melted La in place of Pr, and only the DFT relaxation tells the two apart. There Pr is trivalent, with its 4f electrons held in the core, so their levels are left out of the gap. In trials with P alone, no chain of bonds joined the silica to the hafnia in 3 of 16 cells. The shift of such a cell is that of two separate faces with the oxide between them, and not of a bonded gate stack.", "check_against_measurements": "This method missed its check: for six elements, differences between mean shifts were 0.32 V off, where 0.25 was allowed and predicting no change gives 0.44. That supports a large change's direction, and not its size. The other quantities are unchecked. No measured shift was compared for P. No measured shift was compared for Pr.", "limits": "There is no silicon channel, gate metal or fixed charge, and the layer was put at the interface by hand. The potentials have no explicit long-range electrostatics. PET-MAD's energies favour large dipoles more than r²SCAN's do, so it probably exaggerates differences between layers. The slab's free faces can set its gap. The melt's height is fixed by an assumed volume for each oxide, which the added thickness mostly repeats.", "note": "This is one small glass. Its step scatters from glass to glass by 0.6 to 1.2 V, depending on the layer, so only the mean of many is a prediction. A state's shares are as our DFT code divides it among the atoms, and another division would give other shares.", "caution": "Some of these results are doubtful; see the notes after them.", "zero_of_the_shifts": "The blank only adds HfO₂ to HfO₂, which should shift nothing, yet its vacuum step lies 0.26 ± 0.05 V from that of the stack with no layer, for an unknown cause. So the zero of these shifts is unsure by about that much, and those from the blank were mostly more negative than the measured ones.", "threshold_shift_of_all_cells_V": {"mean": -0.484, "standard_error": 0.085, "cells": 127, "mean_from_the_stack_with_no_layer": -0.223}, "r2SCAN": {"vacuum_step_hafnia_less_silica_eV": -1.264, "slab_gap_eV": 3.179, "highest_filled_state_shares": {"Si": 0.04, "O": 0.95, "Hf": 0.0, "Pr": 0.01, "P": 0.0}, "lowest_empty_state_shares": {"Si": 0.49, "O": 0.49, "Hf": 0.0, "Pr": 0.02, "P": 0.0}, "threshold_shift_V": -0.531, "largest_force_left_eV_per_angstrom": 0.07, "dopants": {"P": {"effective_coordination_number": 3.92, "oxygen_bond_angstrom": 1.542, "share_of_its_oxygens_on_Si": 0.0, "share_of_its_oxygens_on_Hf": 0.5}, "Pr": {"effective_coordination_number": 5.96, "oxygen_bond_angstrom": 2.43, "share_of_its_oxygens_on_Si": 0.23, "share_of_its_oxygens_on_Hf": 0.63}}, "Si_O_Si_bridges": 44, "oxygens_on_one_Si": 7, "O_O_bonds": 0}, "structure_from_the_learned_potentials": {"cell_angstrom": [10.5, 10.5, 30.0], "elements": "Si O O Si O O Si O O O O O O O O O O O Si Si O Si O O O O Si Si O O Si O O Si Si O Si O Si Si O O O O Si Si O O O O O O O Si Si O O O Si Si Si O O Si O O O Si O O O Si O O O O Hf O O O O Hf O O O O Hf O O O O O O Hf O Hf O O Hf O O O O Hf Hf Hf Hf Hf O Hf Hf Hf Hf O Hf Hf Hf O Hf O O O O Hf O Hf O O O O O O O O O O Hf O O Hf O Hf O O Pr P Pr O O O O P Pr O O O O O Pr O O Pr O O Pr O", "tags": "0010011010001101100100001001101110110010011110000110110111001001011101011112112111121122221212222122122211212111212211221112211122121222112221121111111111111111111111", "positions_angstrom": [[9.808, 4.388, 6.19], [6.827, 3.411, 7.984], [8.958, 6.167, 12.21], [0.954, 9.727, 6.638], [6.502, 7.398, 5.642], [3.095, 4.783, 10.972], [2.982, 4.481, 9.412], [2.878, 5.903, 8.546], [8.615, 7.49, 9.985], [0.759, 0.532, 5.652], [5.803, 4.938, 6.194], [9.678, 7.114, 7.646], [5.082, 5.135, 12.537], [2.795, 4.185, 13.607], [9.866, 4.404, 7.805], [4.302, 7.835, 10.116], [9.274, 1.561, 12.042], [4.779, 7.23, 7.479], [6.358, 0.833, 6.626], [8.549, 0.326, 11.307], [8.28, 4.0, 5.796], [10.03, 7.358, 6.082], [0.396, 3.266, 5.697], [7.738, 0.859, 7.524], [6.348, 4.204, 10.473], [0.888, 8.255, 5.956], [6.811, 3.658, 6.388], [9.757, 6.762, 10.973], [1.663, 9.871, 11.238], [4.859, 0.7, 7.342], [0.061, 4.271, 9.246], [3.265, 6.784, 12.816], [5.671, 2.486, 12.349], [3.263, 0.778, 7.776], [5.815, 3.279, 9.246], [10.498, 5.684, 10.026], [3.914, 7.117, 8.822], [10.159, 9.804, 7.66], [5.579, 1.215, 11.355], [6.037, 6.415, 6.837], [4.265, 3.652, 8.803], [8.839, 5.432, 14.908], [5.762, 1.758, 9.828], [1.599, 3.798, 9.013], [3.397, 5.189, 12.569], [0.844, 1.93, 6.502], [7.196, 6.24, 7.996], [6.655, 10.052, 5.645], [10.175, 5.834, 5.516], [1.506, 1.882, 11.374], [0.08, 3.646, 12.787], [2.39, 1.992, 7.065], [0.436, 7.692, 11.579], [2.538, 0.701, 10.92], [7.415, 8.677, 6.039], [9.353, 9.56, 11.892], [9.924, 3.159, 10.211], [2.986, 0.863, 9.364], [9.21, 0.554, 8.171], [8.287, 7.394, 8.414], [10.499, 2.588, 11.636], [6.299, 2.237, 5.781], [8.869, 8.301, 5.394], [0.454, 9.214, 12.149], [10.222, 1.77, 7.702], [7.445, 4.274, 13.005], [6.9, 0.225, 11.594], [6.158, 4.013, 12.1], [7.6, 8.695, 7.681], [8.886, 0.398, 9.727], [2.43, 9.941, 7.306], [8.108, 5.696, 13.509], [6.09, 2.613, 20.546], [1.468, 9.018, 16.738], [6.241, 5.378, 20.907], [6.278, 9.014, 24.594], [6.42, 4.084, 19.21], [9.707, 7.615, 17.019], [2.78, 9.017, 24.596], [7.711, 0.293, 18.745], [9.717, 5.388, 20.866], [0.867, 10.472, 15.499], [8.175, 2.895, 19.178], [4.525, 6.612, 22.592], [4.084, 0.553, 11.604], [4.564, 0.271, 18.775], [4.523, 2.614, 24.168], [9.776, 6.576, 24.553], [1.027, 9.336, 22.783], [2.777, 3.762, 24.606], [7.726, 8.081, 18.723], [6.274, 1.321, 24.539], [3.062, 2.45, 19.698], [2.777, 10.451, 23.063], [1.019, 1.366, 22.583], [6.279, 10.452, 23.066], [4.523, 1.361, 22.582], [9.783, 0.484, 20.753], [9.778, 10.456, 23.069], [9.778, 9.019, 24.601], [0.697, 5.675, 18.597], [4.528, 9.334, 22.777], [8.027, 1.365, 22.587], [4.528, 7.868, 24.173], [1.274, 1.406, 20.338], [7.912, 1.367, 20.456], [1.024, 2.614, 24.173], [1.094, 6.964, 17.007], [6.272, 3.762, 24.596], [0.874, 6.649, 20.429], [8.053, 6.83, 20.387], [9.77, 4.231, 18.765], [8.03, 7.868, 24.173], [1.525, 8.116, 19.18], [6.275, 5.202, 23.072], [2.775, 5.203, 23.078], [4.616, 6.678, 20.511], [1.19, 6.072, 15.392], [1.027, 7.87, 24.178], [9.775, 1.323, 24.543], [4.775, 5.494, 18.771], [1.534, 0.33, 18.653], [0.328, 2.986, 19.803], [9.777, 5.206, 23.079], [8.03, 6.614, 22.591], [2.898, 9.346, 18.292], [9.734, 7.927, 20.475], [6.3, 0.078, 20.905], [8.028, 4.088, 22.786], [8.031, 9.337, 22.78], [2.766, 5.891, 20.911], [2.777, 6.575, 24.549], [7.946, 5.439, 18.767], [2.773, 1.32, 24.534], [1.026, 4.089, 22.791], [6.28, 6.572, 24.543], [6.184, 9.288, 19.199], [9.632, 0.3, 16.338], [4.522, 4.085, 22.781], [8.025, 2.616, 24.173], [9.774, 3.765, 24.605], [4.456, 1.348, 20.49], [2.844, 0.144, 21.016], [1.023, 6.617, 22.595], [7.615, 6.915, 16.346], [4.172, 5.724, 17.274], [5.167, 7.804, 12.678], [1.825, 1.662, 15.695], [0.746, 9.626, 13.687], [5.398, 5.974, 16.432], [5.778, 0.844, 15.942], [5.244, 9.893, 15.939], [3.728, 2.129, 17.108], [6.323, 7.904, 20.755], [4.315, 8.313, 19.374], [5.885, 3.067, 17.626], [9.633, 3.474, 16.967], [6.036, 9.048, 16.989], [0.827, 3.973, 14.857], [5.302, 9.227, 14.579], [7.01, 6.875, 13.822], [7.916, 1.9, 16.82], [3.762, 10.005, 16.434], [3.362, 4.482, 16.931], [9.812, 9.4, 18.539], [3.247, 6.961, 17.355]]}, "structure_after_r2SCAN": {"cell_angstrom": [10.5, 10.5, 30.0], "elements": "Si O O Si O O Si O O O O O O O O O O O Si Si O Si O O O O Si Si O O Si O O Si Si O Si O Si Si O O O O Si Si O O O O O O O Si Si O O O Si Si Si O O Si O O O Si O O O Si O O O O Hf O O O O Hf O O O O Hf O O O O O O Hf O Hf O O Hf O O O O Hf Hf Hf Hf Hf O Hf Hf Hf Hf O Hf Hf Hf O Hf O O O O Hf O Hf O O O O O O O O O O Hf O O Hf O Hf O O Pr P Pr O O O O P Pr O O O O O Pr O O Pr O O Pr O", "tags": "0010011010001101100100001001101110110010011110000110110111001001011101011112112111121122221212222122122211212111212211221112211122121222112221121111111111111111111111", "positions_angstrom": [[9.808, 4.388, 6.19], [6.827, 3.411, 7.984], [9.089, 6.094, 12.172], [0.954, 9.727, 6.638], [6.502, 7.398, 5.642], [3.076, 4.724, 10.946], [2.97, 4.463, 9.387], [2.878, 5.903, 8.546], [8.625, 7.441, 9.98], [0.759, 0.532, 5.652], [5.803, 4.938, 6.194], [9.678, 7.114, 7.646], [5.082, 5.136, 12.479], [2.879, 4.079, 13.552], [9.866, 4.404, 7.805], [4.355, 7.814, 10.114], [9.279, 1.507, 12.043], [4.779, 7.23, 7.479], [6.358, 0.833, 6.626], [8.547, 0.285, 11.288], [8.28, 4.0, 5.796], [10.03, 7.358, 6.082], [0.396, 3.266, 5.697], [7.738, 0.859, 7.524], [6.356, 4.204, 10.441], [0.888, 8.255, 5.956], [6.811, 3.658, 6.388], [9.81, 6.718, 10.916], [1.662, 9.843, 10.997], [4.859, 0.7, 7.342], [0.075, 4.216, 9.226], [3.195, 6.72, 12.757], [5.688, 2.479, 12.326], [3.263, 0.778, 7.776], [5.809, 3.271, 9.235], [10.539, 5.631, 9.985], [3.914, 7.117, 8.822], [10.159, 9.804, 7.66], [5.582, 1.199, 11.339], [6.037, 6.415, 6.837], [4.265, 3.652, 8.803], [8.79, 5.477, 14.843], [5.763, 1.752, 9.816], [1.608, 3.757, 8.964], [3.396, 5.145, 12.532], [0.844, 1.93, 6.502], [7.196, 6.24, 7.996], [6.655, 10.052, 5.645], [10.175, 5.834, 5.516], [1.5, 1.837, 11.375], [0.046, 3.62, 12.726], [2.39, 1.992, 7.065], [0.499, 7.67, 11.442], [2.548, 0.694, 10.875], [7.415, 8.677, 6.039], [9.371, 9.501, 11.797], [9.937, 3.087, 10.169], [3.022, 0.925, 9.347], [9.21, 0.554, 8.171], [8.287, 7.394, 8.414], [10.492, 2.537, 11.606], [6.299, 2.237, 5.781], [8.869, 8.301, 5.394], [0.494, 9.196, 11.967], [10.222, 1.77, 7.702], [7.458, 4.286, 12.926], [6.904, 0.21, 11.561], [6.156, 4.012, 12.058], [7.6, 8.695, 7.681], [8.885, 0.399, 9.716], [2.43, 9.941, 7.306], [8.131, 5.709, 13.408], [6.11, 2.846, 20.037], [1.51, 9.25, 16.36], [6.274, 5.61, 20.416], [6.3, 9.255, 24.101], [6.465, 4.321, 18.716], [9.733, 7.876, 16.588], [2.802, 9.257, 24.103], [7.731, 0.537, 18.267], [9.717, 5.62, 20.387], [0.897, 10.696, 15.161], [8.218, 3.142, 18.733], [4.546, 6.852, 22.099], [4.077, 0.551, 11.576], [4.605, 0.528, 18.297], [4.544, 2.854, 23.675], [9.798, 6.816, 24.06], [1.048, 9.576, 22.29], [2.798, 4.003, 24.113], [7.744, 8.32, 18.282], [6.296, 1.561, 24.046], [3.088, 2.673, 19.16], [2.798, 10.692, 22.57], [1.04, 1.606, 22.09], [6.3, 10.692, 22.573], [4.544, 1.601, 22.09], [9.803, 0.719, 20.262], [9.799, 10.696, 22.576], [9.8, 9.259, 24.108], [0.711, 5.914, 18.121], [4.549, 9.574, 22.284], [8.049, 1.605, 22.094], [4.55, 8.108, 23.68], [1.283, 1.652, 19.866], [7.931, 1.599, 19.971], [1.046, 2.854, 23.68], [1.099, 7.206, 16.529], [6.293, 4.003, 24.103], [0.899, 6.882, 19.946], [8.075, 7.063, 19.914], [9.826, 4.443, 18.342], [8.051, 8.108, 23.68], [1.546, 8.386, 18.791], [6.296, 5.442, 22.579], [2.797, 5.443, 22.586], [4.638, 6.905, 20.014], [1.156, 6.296, 14.937], [1.049, 8.11, 23.685], [9.796, 1.563, 24.051], [4.838, 5.73, 18.273], [1.472, 0.578, 18.189], [0.372, 3.283, 19.472], [9.798, 5.446, 22.586], [8.052, 6.854, 22.098], [2.893, 9.623, 17.902], [9.748, 8.146, 20.026], [6.318, 0.317, 20.426], [8.049, 4.328, 22.293], [8.052, 9.577, 22.288], [2.794, 6.116, 20.427], [2.798, 6.815, 24.056], [7.985, 5.677, 18.246], [2.794, 1.561, 24.041], [1.047, 4.329, 22.298], [6.301, 6.812, 24.051], [6.197, 9.524, 18.745], [9.642, 0.486, 15.943], [4.544, 4.325, 22.288], [8.046, 2.856, 23.68], [9.796, 4.005, 24.112], [4.474, 1.608, 19.996], [2.869, 0.382, 20.511], [1.044, 6.857, 22.102], [7.603, 7.13, 16.062], [4.16, 5.933, 16.797], [5.119, 7.743, 12.559], [1.864, 1.87, 15.359], [0.861, 9.699, 13.447], [5.338, 6.202, 15.898], [5.807, 1.047, 15.497], [5.263, 10.101, 15.511], [3.848, 2.34, 16.599], [6.333, 8.136, 20.294], [4.334, 8.552, 18.907], [5.972, 3.338, 17.11], [9.822, 3.539, 16.617], [6.071, 9.26, 16.544], [0.862, 4.1, 14.728], [5.306, 9.43, 14.157], [7.066, 6.936, 13.591], [7.959, 2.084, 16.397], [3.791, 10.219, 16.015], [3.352, 4.672, 16.523], [9.849, 9.632, 18.109], [3.228, 7.154, 16.929]]}, "notes_on_the_results": {"known_limit": "Where our DFT code holds a lanthanide's 4f shell in the core, it uses pslibrary's PAW files with an added f projector. That projector was set by agreement with VASP, so a repeat in VASP isn't wholly independent. "}, "run_times": ["melt and quench of 2 cells with the learned potential PET-MAD, 64 runs (166 atoms): 2,110 to 5,185 s each on 4 vCPUs (AMD EPYC, Intel Xeon).", "r²SCAN relaxation in our DFT code, 127 runs (166 atoms): 153 to 1,042 s each on 16 vCPUs (AMD EPYC, Intel Xeon).", "HSE06 single point in our DFT code, 4 runs (166 atoms): 473 to 722 s each on 16 vCPUs (AMD EPYC)."]}